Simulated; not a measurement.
{"formula": "Sr3IrAu", "space_group": "C2/m", "property": "a calculation that gave no result", "of": {"calculation": "the spins' linear response", "settings": {"transition": "Néel", "functional": "r2SCAN"}}, "method": {"name": "the spins' linear response, for the crystal as relaxed in r²SCAN", "program": "dft"}, "caution": "The crystal's structure or ground state is in some doubt; see the notes after the results.", "structure": {"cell": {"a": 17.073, "b": 4.45, "c": 8.796, "beta": 92.83}, "sites": [["Sr", "4i", 0.0631, 0, 0.1816], ["Sr", "4i", 0.2383, 0, 0.8132], ["Sr", "4i", 0.3959, 0, 0.4292], ["Ir", "4i", 0.2274, 0, 0.4631], ["Au", "4i", 0.3994, 0, 0.0673]], "relaxed_in": "r²SCAN", "starting_structure": "a calculated one from the Alexandria database"}, "ground_state": {"method": "r²SCAN", "program": "dft", "energy_above_hull_meV_per_atom": 69, "magnetic_order": "antiferromagnetic", "kind_of_order_is_decided_in_this_method": false}, "notes_on_the_results": {"notes": ["The calculation in r²SCAN gave no ordering temperature. The response couldn't be completed, as happens where a moment dies on the finer mesh or the state is unstable, so there are no values.", "The remaining notes are on the crystal's structure and ground state.", "The magnetic order is undecided, since the lowest states are too close to rank with confidence. DFT often gives a metal weak moments that the real one lacks, so this one's may not be real.", "Spin–orbit coupling takes the ground state's largest spin moment from 0.26 to 0.17 μB."]}, "run_times": {"this_calculation": ["r²SCAN single point (20 atoms, 24 k-points, spin-polarised, light settings): 10 s on 16 vCPUs (AMD EPYC).", "r²SCAN single point with exchange couplings, stopped by an error (20 atoms, 150 k-points, spin-polarised): 17 min on 32 vCPUs (AMD EPYC).", "Together these used 9.1 vCPU-hours."]}}